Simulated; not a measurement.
{"formula": "Li2O", "space_group": "Pnma", "property": "point defect", "of": {"defect": "C on O's site"}, "method": {"name": "r²SCAN supercell at one k-point, searched from several starting structures in PBEsol, relaxed in VASP, given its energies by single points in our DFT code, corrected for its size, and set against HSE06's band edges", "program": "VASP 6.6.1 for the supercells' structures, with our DFT code for their energies, our DFT code for the band edges and the permittivity, and pydefect 0.10.1 for the correction", "known_error": "Twenty-four acceptors' levels were 0.26 eV from measured ones on average, and mostly too deep; formation energies were 0.5 eV off for Schottky and Frenkel pairs, nearly all in halides, and a like calculation of neutral oxygen vacancies was 0.8 eV off. All those tests but the oxygen vacancies' had VASP's energies for the supercells, and not our DFT code's. The cells weren't relaxed again in our DFT code, which would usually change the energies only slightly. A capture's relaxation and emission peak are more sensitive to that."}, "notes": ["Charges from +4 to −2 were calculated, in a supercell of 96 atoms whose images lie 9.9 Å apart. There, at one mean-value k-point, away from Γ, VASP relaxed 26 defect structures with PBEsol, and then, with r²SCAN, the best at each charge that the defect held. A relaxation stops, often at its first step in the second functional, once it is predicted to gain under 4 meV more in the first or 8 meV in the second, and that gain is counted. One that runs out of steps may have up to 50 meV left. The size correction (after Kumagai and Oba) uses a static permittivity of 11.6 to 14.8 by axis.", "The remaining notes are on the crystal's structure and ground state.", "The gap in r²SCAN is typically 20 to 30% too narrow, by our tests."], "caution": "Some of these results are doubtful; see the notes after them.", "structure": {"cell": {"a": 5.054, "b": 3.089, "c": 5.813}, "sites": [["Li", "4c", 0.011, 0.25, 0.159], ["Li", "4c", 0.141, 0.25, 0.5799], ["O", "4c", 0.2541, 0.25, 0.9005]], "relaxed_in": "r²SCAN", "starting_structure": "a calculated one from the Materials Cloud three-dimensional crystals database, as copied in the data set Massive Atomic Diversity"}, "values": {"host_band_gap_eV": 7.49, "stable_charges": [4, 2, 0, -1, -2], "further_charges_may_be_stable": true, "transition_levels": [{"charges": "+4/+2", "above_valence_band_eV": 1.66, "below_conduction_band_eV": 5.82}, {"charges": "+2/0", "above_valence_band_eV": 2.37, "below_conduction_band_eV": 5.12}, {"charges": "0/-1", "above_valence_band_eV": 3.7, "below_conduction_band_eV": 3.79}, {"charges": "-1/-2", "above_valence_band_eV": 4.86, "below_conduction_band_eV": 2.63}], "formation_energy_with_fermi_level_at_valence_band_top_eV": {"+4": -4.4, "+3": -2.44, "+2": null, "+1": 1.89, "0": 3.67, "-1": 7.37, "-2": 12.22}, "formation_energy_with_fermi_level_in_mid_gap_eV": 3.62, "growth_for_these_energies": {"favours_the_defect": "most", "chemical_potentials_from_elements_at_0_K_eV": {"C": -0.24, "O": -5.68}, "in_equilibrium_with": ["elemental Li", "solid Li₄C₃ from OQMD"]}, "unpaired_electrons": {"+4": 0, "+2": null, "0": 2, "-1": 1, "-2": 0}}, "ground_state": {"method": "r²SCAN", "program": "our DFT code", "energy_above_hull_meV_per_atom": 89, "magnetic_order": "none"}, "notes_on_the_results": {"notes": ["Aligned by the mean electrostatic potential, HSE06's valence-band top lies 0.83 eV below r²SCAN's, and its conduction-band bottom 0.07 eV above r²SCAN's, whose gap is 6.59 eV with the supercell's settings. Unless it is said below, a deep level stays put while those edges move, so its depth changes by that edge's shift.", "The formation energies and levels are from single points in our DFT code with r²SCAN, at the same k-point, on the structures that VASP relaxed: the perfect cell's and the defect's at charges of +4, +3, +2, +1, 0, −1 and −2. The elements' energies are our DFT code's too, as the chemical potentials are. The structures, the spins, the orbitals that decide which states count and the relaxation that follows a capture are VASP's. So are r²SCAN's own gap and band edges above, and the energy by which the perfect crystal traps a carrier, which therefore compares only roughly with the energies here.", "The level (+4/+2) takes more than one electron at once (negative U), and there the charge +3 lies 0.29 eV higher. The level (+2/0) takes more than one electron at once (negative U), and there the charge +1 lies 0.58 eV higher.", "At a charge of −2, it has 9 Li at 1.96 to 2.16 Å, where O had 7 Li at 1.94 to 2.07 Å. At a charge of −1, with one unpaired electron and 58% of the atoms' spin on one C, it has 9 Li at 2.01 to 2.20 Å, where O had 8 Li at 1.94 to 2.40 Å. At a charge of 0, with two unpaired electrons and 64% of the atoms' spin on one C, it has 9 Li at 2.05 to 2.30 Å, where O had 9 Li at 1.94 to 2.40 Å. At a charge of +2, with two unpaired electrons and 57% of the atoms' spin on one C, it has 1 O at 1.37 Å and 4 Li at 2.06 to 2.15 Å, where O had 7 Li at 1.94 to 2.07 Å (of which 3 Li are now 2.35 to 2.49 Å away), and lies 0.4 Å off the site, and one O atom has moved 1.3 Å towards the defect's site. At a charge of +4, it has 3 O at 1.50 Å and 3 Li at 1.89 to 2.12 Å, where O had 7 Li at 1.94 to 2.07 Å (of which 4 Li are now 2.89 to 3.68 Å away), and lies 1.6 Å off the site, and one Li atom has moved 1.5 Å away from the defect's site.", "At a charge of +4 at least one starting structure didn't settle, or rearranged the whole cell, and is left out.", "O₂ is taken as no richer than at 1000 K and 1 bar, and all else is at 0 K. With the Fermi level near enough to the valence-band top, or less than 1.38 eV below the conduction-band bottom, its energy is below zero, so it would form until it had pushed the Fermi level back.", "The size correction reaches 2.5 eV, so the energy at a charge of +4 and +3 is less sure. No charge more positive than +4 was calculated, though it may reach one, so a level may be missing, and the formation energy too high. Each charge's spin was chosen at a k-point that splits degenerate levels, and in PBEsol unless another came close there, so a higher one may be the true one. Only the nearest neighbours are listed, so longer bonds may be left out. HSE06 often makes so wide a gap too narrow, by a few tenths of an eV or, in the widest, by over 2 eV, so levels may lie further from one edge or both than is given, and one just inside the true gap may be missed. The edges' error also passes into the formation energies of charged states, and of those with a shallow or localised carrier.", "With two or more holes, this defect may have a lower structure than the search found, since the atoms around it can then bond or move in more ways than were tried. So the values that this is likeliest to change aren't given, and the others are for the structures that were found.", "The remaining notes are on the crystal's structure and ground state.", "The crystal lies 89 meV per atom above another structure of this formula, a measured one (COD 4121514) in space group Fm-3m."]}, "run_times": {"this_property": ["Our DFT code, r²SCAN single point, 9 runs: from 5 s (12 atoms, 108 k-points) to 38 s (96 atoms, 1 k-point, spin-polarised, charged cell) on 4 vCPUs, summing to 4.1 min.", "Our DFT code, HSE06 single point (12 atoms, 72 k-points): 8 s on 16 vCPUs (AMD EPYC).", "Our DFT code, r²SCAN single point with band energies (12 atoms, 250 k-points, bands at 4 k-points): 6 s on 4 vCPUs (AMD EPYC).", "Our DFT code, r²SCAN DFPT Γ-point phonons, permittivity and Born charges with their ground state (12 atoms, 108 k-points, further k-points of its own for the field's response): 8 s on 16 vCPUs (AMD EPYC).", "pydefect, finite-size charge corrections, 29 runs: 2 to 4 s each on 4 vCPUs, summing to 68 s.", "Its runs, timed or not, include those on the perfect crystal, and any on an element, but not those behind its hull of competing phases."]}}